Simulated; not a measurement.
{"formula": "Ba24Sr5", "space_group": "Cm", "property": "orbital make-up of the electronic states", "method": {"name": "r²SCAN, with Löwdin's projections of the states", "program": "our DFT code", "known_error": "In our tests on 61 crystals, our DFT code and VASP agreed within 0.05 eV on a centre and 1 point on a share nine times in ten, but another choice of orbitals often changes a share by 10 to 60% of itself, and typically moves a centre by 0.1 eV, or by 0.3 for an early metal's d and 0.7 for a metal's p."}, "notes": ["Our DFT code projects the states on free atoms' orbitals, made orthogonal by Löwdin's method, and our own script averages over energy, so counts and shares are approximate.", "A shell's centre is the mean energy of the middle 80% of its filled states, over all its element's atoms, and its marks are the means around their 10% and 90% points. Its count includes its share of the bonds, so a formally empty shell has one too.", "Energies are from the Fermi level, and states are counted down to −17 eV. A shell may have gaps between its marks, so its centre is a mean and needn't be a level. Weight in a distant band can pull a mark far out, and the centre too.", "Densities of states are of both spins, and are converged to about 5%, except beside narrow peaks and in dips. Those at the Fermi level are averaged over about 0.1 eV, so beside a steep edge they take in its tail.", "The rest of the states lies in shells that aren't named, such as most elements' outer s, or in no orbital, as between the atoms. Most metals' empty p shells aren't projected on, so their neighbours' counts and shares take in part of that weight.", "The empty d shells of Ba and Sr are projected on for the shares, and not for the counts.", "The d shells of Ba and Sr are wide enough to take in part of the neighbours' states, so their weight at the Fermi level can be too high.", "These states are calculated without spin–orbit coupling, which would split Ba 5p."], "caution": "The crystal's structure or ground state is in some doubt; see the notes after the results.", "values": {"filled_shells": {"Ba 5p": {"electrons_per_atom": 6.0, "centre_eV": -14.72, "lower_mark_eV": -14.9, "upper_mark_eV": -14.5}}, "states_at_the_fermi_level_per_eV_per_atom": 0.84, "mean_states_per_eV_per_atom_in_ranges_from_the_fermi_level": {"−1.5 to 0 eV": 1.08, "−0.3 to 0 eV": 1.17, "0 to 0.3 eV": 1.01, "0 to 1.5 eV": 2.04}, "shares_at_the_fermi_level_percent": {"Ba 5d": 75, "Sr 4d": 8, "the rest": 18}, "states_at_the_fermi_level_per_eV_per_atom_of_its_element": {"Ba 5d": 0.75, "Sr 4d": 0.36}}, "structure": {"cell": {"a": 15.553, "b": 22.049, "c": 13.312, "beta": 124.26}, "sites": [["Ba", "2a", 0, 0, 0], ["Ba", "2a", 0.043, 0, 0.554], ["Ba", "2a", 0.2297, 0, 0.9194], ["Ba", "2a", 0.7229, 0, 0.455], ["Ba", "4b", 0.0057, 0.4078, 0.1026], ["Ba", "4b", 0.102, 0.3138, 0.9256], ["Ba", "4b", 0.1202, 0.2925, 0.4221], ["Ba", "4b", 0.1345, 0.0931, 0.3619], ["Ba", "4b", 0.1934, 0.4081, 0.7363], ["Ba", "4b", 0.2595, 0.155, 0.1492], ["Ba", "4b", 0.3439, 0.3426, 0.324], ["Ba", "4b", 0.4124, 0.1825, 0.5534], ["Ba", "4b", 0.4293, 0.2935, 0.0447], ["Ba", "4b", 0.465, 0.3623, 0.7366], ["Sr", "2a", 0.4114, 0, 0.7319], ["Sr", "2a", 0.4158, 0, 0.3777], ["Sr", "2a", 0.7776, 0, 0.0995], ["Sr", "4b", 0.2342, 0.1789, 0.7359]], "relaxed_in": "r²SCAN", "starting_structure": "a calculated one from the Alexandria database"}, "ground_state": {"method": "r²SCAN", "program": "our DFT code", "energy_above_hull_meV_per_atom": 59, "magnetic_order": "ferrimagnetic", "kind_of_order_is_decided_in_this_method": false}, "notes_on_the_results": {"notes": ["Within 1.5 eV of the Fermi level the density of states, per eV and atom and averaged over about 0.1 eV, is highest (3.04) at +1.15 eV. Within 1.5 eV of the Fermi level it is lowest (0.54) at the lower end of that range.", "The remaining notes are on the crystal's structure and ground state.", "The crystal's relaxation began in space group I-43m with 29 atoms in the primitive cell, and didn't keep that symmetry.", "The magnetic order is undecided, since the lowest states are too close to rank with confidence. DFT often gives a metal weak moments that the real one lacks, so this one's may not be real."]}, "run_times": {"this_property": ["Our DFT code, r²SCAN single point with density of states, with its SCF unconverged, 2 runs (29 atoms, 4×4×4 k-mesh, 6×6×6 k-mesh for the density of states, spin-polarised): 53 to 61 min each on 16 vCPUs (Intel Xeon).", "Our DFT code, r²SCAN single point with density of states, 2 runs (29 atoms, 4×4×4 k-mesh, 6×6×6 k-mesh for the density of states, spin-polarised): 82 to 99 min each on 32 vCPUs (Intel Xeon).", "Together these used 127 vCPU-hours.", "Of these, the runs added for the analysis of the shells (methods run: r²SCAN) used 60 vCPU-hours.", "Of these, the runs added for the analysis of the Fermi level (methods run: r²SCAN) used 67 vCPU-hours.", "A calculation may also rest on runs that weren't added for it."]}}